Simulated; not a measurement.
{"formula": "NaYb(CO3)2", "space_group": "Pmc2_1", "property": "Bader charges", "method": {"name": "r²SCAN, with Bader's analysis of the density", "program": "our DFT code", "known_error": "In our tests on over 100 crystals, our DFT code's and VASP's mean charges of an element differed by 0.01 e in the median, and by about 0.3 e at most, in perchlorates, where our DFT code's match a calculation with all the electrons."}, "notes": ["A Bader charge is not an oxidation state: in a salt it's usually smaller, and in an alloy it also counts how the atoms share the space.", "Our own script averages the atoms' charges, and gives any maximum of the density on a bond between two like atoms of a non-metal or metalloid to those atoms.", "The values leave out spin–orbit coupling.", "The remaining notes are on the crystal's structure and ground state.", "r²SCAN binds trivalent Yb too weakly, by about 0.6 eV for each Yb atom beyond its usual error, and divalent YbCl₂ by 0.4, in our tests against measurement. It also puts Yb's filled 4f levels too high, which narrows the gap of a compound of divalent Yb or closes it.", "Beside the open 4f shell of trivalent Ce, Eu or Yb, the gap in r²SCAN usually opens at the 4f levels, and was 4 to 8 times too narrow in our tests on five oxides.", "r²SCAN can choose the wrong magnetic order, or give one to a crystal that really has none."], "caution": "The crystal's structure or ground state is in some doubt; see the notes after the results.", "structure": {"cell": {"a": 5.051, "b": 6.285, "c": 6.746}, "sites": [["Na", "2a", 0, 0.0341, 0], ["Yb", "2b", 0.5, 0.3612, 0.3075], ["C", "2a", 0, 0.4771, 0.9771], ["C", "2b", 0.5, 0.0792, 0.7155], ["O", "2a", 0, 0.3422, 0.3932], ["O", "2b", 0.5, 0.2658, 0.6374], ["O", "4c", 0.2251, 0.3862, 0.0115], ["O", "4c", 0.2869, 0.0213, 0.2538]], "relaxed_in": "r²SCAN", "starting_structure": "a guess, made by putting other elements into another crystal's structure, and relaxing or resizing it with learned potentials"}, "values": {"mean_charges_e": {"Na": 0.89, "Yb": 2.23, "C": 2.38, "O": -1.31}, "mean_basin_volumes_Å3": {"Na": 7.4, "Yb": 12.4, "C": 3.2, "O": 13.5}}, "ground_state": {"method": "r²SCAN", "program": "our DFT code", "energy_above_hull_meV_per_atom": 31, "magnetic_order": "antiferromagnetic"}, "notes_on_the_results": {"notes": ["The remaining notes are on the crystal's structure and ground state.", "The crystal lies 31 meV per atom above another structure of this formula, one from our own calculations in space group R-3.", "The ground state's band edges weren't searched for again with spin–orbit coupling, so its gap with that may be too wide."]}, "run_times": {"this_property": ["Our DFT code, r²SCAN single point with Bader charges (40 atoms, 90 k-points, spin-polarised): 9.4 min on 16 vCPUs (AMD EPYC)."]}}